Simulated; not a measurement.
{"formula": "Nb3BrCl7", "space_group": "Cm", "property": "orbital make-up of the electronic states", "method": {"name": "r²SCAN+rVV10, with Löwdin's projections of the states", "program": "our DFT code", "known_error": "In our tests on 61 crystals, our DFT code and VASP agreed within 0.05 eV on a centre and 1 point on a share nine times in ten, but another choice of orbitals often changes a share by 10 to 60% of itself, and typically moves a centre by 0.1 eV, or by 0.3 for an early metal's d and 0.7 for a metal's p."}, "notes": ["Our DFT code projects the states on free atoms' orbitals, made orthogonal by Löwdin's method, and our own script averages over energy, so counts and shares are approximate.", "A shell's centre is the mean energy of the middle 80% of its filled states, over all its element's atoms, and its marks are the means around their 10% and 90% points. Its count includes its share of the bonds, so a formally empty shell has one too.", "Energies are from the valence-band top, and states are counted down to −17 eV. A shell may have gaps between its marks, so its centre is a mean and needn't be a level. Weight in a distant band can pull a mark far out, and the centre too.", "The shares of the highest filled and the lowest empty state are means over any states that are degenerate with them. Those within 0.3 eV can differ, since a flatter band nearby can outweigh that state.", "The rest of the states lies in shells that aren't named, such as most elements' outer s, or in no orbital, as between the atoms. Most metals' empty p shells aren't projected on, so their neighbours' counts and shares take in part of that weight.", "These states are calculated without spin–orbit coupling, which would split Br 4p.", "The remaining notes are on the crystal's structure and ground state.", "r²SCAN+rVV10 can choose the wrong magnetic order, or give one to a crystal that really has none."], "caution": "The crystal's structure or ground state is in some doubt; see the notes after the results.", "structure": {"cell": {"a": 11.736, "b": 6.776, "c": 8.5, "beta": 131.79}, "sites": [["Nb", "2a", 0, 0, 0], ["Nb", "4b", 0.2089, 0.2073, 0.0024], ["Br", "2a", -0.0115, 0, 0.6874], ["Cl", "2a", 0.4291, 0, 0.2628], ["Cl", "2a", 0.5364, 0, 0.7922], ["Cl", "2a", 0.9095, 0, 0.2148], ["Cl", "4b", 0.1796, 0.2468, 0.2588], ["Cl", "4b", 0.2872, 0.2478, 0.7893]], "relaxed_in": "r²SCAN+rVV10", "starting_structure": "a calculated one from the Alexandria database"}, "values": {"filled_shells": {"Nb 4d": {"electrons_per_atom": 3.7, "centre_eV": -3.41, "lower_mark_eV": -6.7, "upper_mark_eV": -0.9}, "Br 4p": {"electrons_per_atom": 5.0, "centre_eV": -5.53, "lower_mark_eV": -6.9, "upper_mark_eV": -3.9}, "Cl 3p": {"electrons_per_atom": 5.3, "centre_eV": -4.95, "lower_mark_eV": -6.6, "upper_mark_eV": -3.4}}, "shares_within_0.3_eV_of_the_valence_band_top_percent": {"Nb 4d": 68, "Cl 3p": 26, "Br 4p": 1, "the rest": 4}, "shares_within_0.3_eV_of_the_conduction_band_bottom_percent": {"Nb 4d": 72, "Cl 3p": 22, "Br 4p": 1, "the rest": 5}, "shares_of_the_highest_filled_state_percent": {"Nb 4d": 67, "Cl 3p": 27, "Br 4p": 1, "the rest": 5}, "shares_of_the_lowest_empty_state_percent": {"Nb 4d": 73, "Cl 3p": 21, "Br 4p": 1, "the rest": 6}, "other_spins_edge_below_the_valence_band_top_eV": 0.97, "other_spins_edge_above_the_conduction_band_bottom_eV": 0.35, "top_and_bottom_have_opposite_spins": true}, "ground_state": {"method": "r²SCAN+rVV10", "program": "our DFT code", "energy_above_hull_meV_per_atom": 6, "magnetic_order": "ferromagnetic", "kind_of_order_is_decided_in_this_method": false}, "notes_on_the_results": {"notes": ["The remaining notes are on the crystal's structure and ground state.", "The magnetic order is undecided, since the lowest states are too close to rank with confidence.", "The gap depends on the order: in r²SCAN+rVV10 and on the same k-points, another state, with opposed spins and no net moment, has a gap that is 0.12 eV wider.", "In r²SCAN+rVV10, a gap as narrow as this crystal's is often half the real one, or less."]}, "run_times": {"this_property": ["Our DFT code, r²SCAN+rVV10 single point with density of states (11 atoms, 6×6×6 k-mesh, 11×11×11 k-mesh for the density of states, spin-polarised): 3.1 min on 16 vCPUs (Intel Xeon)."]}}